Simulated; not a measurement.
{"what": "the Ti 2p, Zr 3d and O 1s XPS lines at a defect", "defect": "a vacancy of O", "place": "2.0 Å from the electrode's outer plane at interface 1", "stack": "monoclinic ZrO₂(010) between TiN(001) electrodes", "series": ["XPS lines: A vacancy of O at the interface, for monoclinic ZrO₂ between electrodes, by the electrode"], "model": "The clean cell has 288 atoms and an area of 108 Å², with sides of 10.7 and 10.8 Å. It repeats the electrode and the oxide with no vacuum, so it's a shorted capacitor with two interfaces, whose outer planes of metal are 21.6 Å apart. The electrode is 5 atomic planes of rock-salt TiN(001). It's strained by +3.3% and −2.3% in the plane, to fit the oxide, which has r²SCAN's lattice. The oxide has its exact formula, with no further oxygen for the electrode. From interface 1 to 2, its planes of 8 cations have 12, 12, 16, 16, 16, 16, 13 and 11 O atoms before, between and after them. The electrode has drawn O outwards, so that the oxide's outer layers are rebuilt and have O vacancies of their own. The learned potential PET-MAD annealed its faces from 2200 K, with springs that kept the electrode whole and the layers from mixing. r²SCAN took the lowest of 3 such stacks, tried 14 local disturbances on it (none of the last round lowered it by over 0.06 eV), and relaxed its atoms and period. It is one model, and a real interface has many structures. This stack's scavenging energies on an inner site of N are for the electrode's middle plane. ", "method": "XPS binding energies by ΔSCF in VASP 6.6.1, with plane waves to 420 eV and PAW potentials, in the meta-GGA r²SCAN, the meta-GGA LAK and the GGA PBEsol, each self-consistent. A binding energy is the total energy with one core electron taken from one atom, less the ground state's, with the atoms held. The valence electrons relax about the hole. The hole is spherical and has no spin, and the other core electrons are frozen, so there are no multiplets, spin–orbit splittings, satellites or widths. The structures were relaxed beforehand in our DFT code's r²SCAN. The runs have the one k-point (¼, ¼, 0), 0.2 eV of Gaussian smearing and no spin. The electron goes to the Fermi level, so the cell stays neutral. The hole's periodic images are removed by this study's own model of a Gaussian charge between grounded plates, with the oxide's calculated optical permittivity. The metal's electrons screen the hole, partly on its own atom, whose gain is counted in the bands within about 1 eV of the Fermi level. Holes are made only in the metal and within about 5.5 Å of it, since in so small a cell a further one and its images can pull the oxide's conduction band down to the Fermi level. The defect has the lowest form that a search found near its site, from starts that were built by rule or proposed by learned potentials. It's named as it was built, and its bonds show what it became. Only a few of the added and near atoms have a hole. Most near ones were picked for a bond to an added atom or for the largest change of their potential in our DFT code, so they aren't typical. The Fermi level sets its charge. Its own images are removed by that model too, with the static permittivity and a charge that is fitted to the far atoms' levels. The PAW files are N, O, Ti_sv and Zr_sv. Where mixing didn't settle, a run went on by direct minimisation, and any error from FEXCP is that first try's.", "known_errors": "Against measurements, this study's HSE06 values (r²SCAN's at metals) were off on average by 0.32 eV (28.4%) in 55 shifts of atoms at interfaces or defects (with the right sign in 50 of the 51 of 0.3 eV or more), 0.33 eV (12.1%) in 16 shifts between layers (with the right sign in 16 of the 16 of 0.3 eV or more) and 0.42 eV (42% of a typical shift of 1 eV) in 38 lines counted from another element's or from a metal's Fermi level. Our marks are 25% with nine right signs in ten for each of the first two groups, and 0.5 eV for the third. By those, the first misses. Without GeO₂'s values, whose miss led us to change Ge's PAW file, the first group was 0.29 eV (26.6%) off, and the first misses. 49 more measured values have no calculated one. A measured peak's assignment to a bonding is itself often inferred, and some were measured on another shell, as Ga's and Ge's 3d. Of the shifts in the first two groups, O's 12 were 0.50 eV (32.1%) off. As a test of the frozen core, HSE06's shifts between gas molecules were set against all-electron ΔSCF in PySCF: Ti 2p was, in one shift, 0.29 eV (7%) too large; Zr 3d was, in one shift, 0.09 eV (4%) too large; O 1s was, on average over 15 shifts, 0.02 eV (1%) off. The oxide's binding energies include this model's interface dipole, and are probably too high: against 18 measurements, such stacks' barriers for electrons in our DFT code's HSE06 were 0.8 eV off on average (25%) with oxidised interfaces and 1.3 eV (42%) with stoichiometric ones, mostly too low. In r²SCAN, in two stacks on Ru, a 4 × 4 mesh of k-points lowered the metal's line by 0.12 to 0.13 eV, which can be most of a metal atom's shift, and six of the oxide's by up to 0.06 eV (6% of a shift of 1 eV). In four stacks, twice the area moved eight of the oxide's lines by −0.07 to +0.12 eV. It raised most those whose hole draws part of an electron into the oxide, as happens where the barrier is low. ", "notes": ["The electrode has drawn O outwards, so that the oxide's outer layers are rebuilt and have O vacancies of their own. This stack's scavenging energies on an inner site of N are for the electrode's middle plane. ", "No value is given where the hole and its periodic images pull an empty level of the oxide down to the Fermi level, and so draw electrons from the metal, which sudden photoemission need not do. That is so in r²SCAN, LAK and PBEsol for Zr153 in the clean stack, Zr253 in the clean stack, O141 in the clean stack, O258 in the clean stack, O148 in the clean stack, O142 in the clean stack and O142 with the defect.", "A hole within 3.5 Å of the metal can take much of an electron from it. Its value is then that of this well-screened state, which lies up to about 1 eV under the poorly screened one, may hold only part of the line's intensity, and doesn't count in a mean line. That is so in r²SCAN, LAK and PBEsol for Zr276 in the clean stack, Zr136 in the clean stack and Zr136 with the defect.", "With spin, our DFT code's r²SCAN gives some of the clean stack's atoms moments of up to 0.4 μB, which these runs lack."], "conventions": "A shift is positive where the binding energy is higher, and counts from a layer's mean line in the clean stack: Ti 2p from that of the electrode and Zr 3d and O 1s from that of the monoclinic ZrO₂(010). A mean line is that of the layer's regular inner atoms, with their mean initial state and the mean screening of up to three of them. In the oxide they are those 3 to 5.5 Å from the metal, which screens them more than it would a thick film, and so unevenly that this zero is uncertain by a few tenths of an eV. A shift's initial-state part is that of the core's Kohn–Sham level in the ground state, and its final-state part is the rest, which comes from how the hole is screened. Each binding energy is calculated as a difference from the same line in a gas, and put on an absolute scale by the measured Ti 2p₃/₂ at 465.4 eV in TiCl₄ (as given in Kahk, Faraday Discuss., 236, 364, 2022) and O 1s at 539.9 eV in H₂O (as given in Huang, J. Chem. Theory Comput., 20, 7990, 2024). A shift uses no measured value. Bader charges are our DFT code's, in r²SCAN, without the hole. Atoms keep their numbers in the clean stack. A depth counts from the plane that divides two layers, which an interface's own atoms can lie on either side of. Added atoms follow the last. A change is an atom's binding energy with the defect, less its own in the clean stack. Places in Å count from the defect's centre, with z across the layers.", "mean_lines_of_the_clean_stack": [{"line": "Ti 2p", "layer": "electrode", "inner_atoms": 12, "of_which_a_hole_counts_in_the_mean": 1, "shift_eV": "the zero", "Ti 2p₃/₂ binding energy from the Fermi level, eV": {"r²SCAN": 455.12, "LAK": 454.99, "PBEsol": 455.56}, "standard_deviation_of_their_initial_state_shifts_in_PBEsol_eV": 0.02}, {"line": "Zr 3d", "layer": "monoclinic ZrO₂(010)", "inner_atoms": 10, "of_which_a_hole_counts_in_the_mean": 0, "shift_eV": "the zero", "standard_deviation_of_their_initial_state_shifts_in_PBEsol_eV": 0.23}, {"line": "O 1s", "layer": "monoclinic ZrO₂(010)", "inner_atoms": 25, "of_which_a_hole_counts_in_the_mean": 0, "shift_eV": "the zero", "standard_deviation_of_their_initial_state_shifts_in_PBEsol_eV": 0.17}], "the_same_atoms_in_the_clean_stack": [{"atom": "Ti105", "place": "in the electrode's outer plane at interface 1", "bonds_angstrom": {"N75": 2.044, "O124": 2.067, "N101": 2.081, "N106": 2.141, "N98": 2.151, "N102": 2.159}, "bader_charge": 1.87, "Ti 2p shift, eV": {"r²SCAN": 0.03, "LAK": 0.04, "PBEsol": 0.01}, "parts_of_PBEsol's_shift_eV": {"initial_state": 0.04, "final_state": -0.03}, "Ti 2p₃/₂ binding energy from the Fermi level, eV": {"r²SCAN": 455.15, "LAK": 455.03, "PBEsol": 455.57}}, {"atom": "Zr136", "place": "2.3 Å into the monoclinic ZrO₂(010) from the electrode's outer plane at interface 1", "bonds_angstrom": {"O128": 2.021, "O124": 2.028, "O150": 2.09, "O145": 2.147, "O125": 2.193, "N101": 2.222}, "bader_charge": 2.6, "Zr 3d binding energy from the Fermi level, less that of gaseous ZrF₄ from the vacuum, eV": {"r²SCAN": -9.67, "LAK": -9.56, "PBEsol": -9.61}, "its_gain_of_electrons_with_the_hole_in_r²SCAN": 0.7}, {"atom": "O142", "place": "4.4 Å into the monoclinic ZrO₂(010) from the electrode's outer plane at interface 1", "bonds_angstrom": {"Zr130": 2.134, "Zr156": 2.138, "Zr157": 2.164}, "bond_angles_degrees": [110, 122, 125], "bader_charge": -1.35}], "with_the_defect": [{"place": "2.0 Å into the monoclinic ZrO₂(010) from the electrode's outer plane at interface 1", "atoms_with_a_hole": [{"atom": "Ti105", "which": "2.1 Å from the defect's centre", "place": "in the electrode's outer plane at interface 1", "bonds_angstrom": {"N75": 2.051, "N101": 2.058, "N106": 2.122, "N98": 2.154, "N102": 2.162}, "bader_charge": 1.52, "Ti 2p shift, eV": {"r²SCAN": -0.3, "LAK": -0.27, "PBEsol": -0.34}, "parts_of_PBEsol's_shift_eV": {"initial_state": -0.4, "final_state": 0.06}, "Ti 2p₃/₂ binding energy from the Fermi level, eV": {"r²SCAN": 454.82, "LAK": 454.73, "PBEsol": 455.22}, "change_eV": {"r²SCAN": -0.33, "LAK": -0.31, "PBEsol": -0.36}, "parts_of_PBEsol's_change_eV": {"initial_state": -0.43, "final_state": 0.07}}, {"atom": "Zr136", "which": "2.0 Å from the defect's centre", "place": "2.3 Å into the monoclinic ZrO₂(010) from the electrode's outer plane at interface 1", "bonds_angstrom": {"O128": 2.019, "O150": 2.053, "O145": 2.141, "O125": 2.166, "N101": 2.222}, "bader_charge": 2.29, "Zr 3d binding energy from the Fermi level, less that of gaseous ZrF₄ from the vacuum, eV": {"r²SCAN": -9.97, "LAK": -9.88, "PBEsol": -9.86}, "its_gain_of_electrons_with_the_hole_in_r²SCAN": 0.74, "change_eV": {"r²SCAN": -0.3, "LAK": -0.32, "PBEsol": -0.25}, "parts_of_PBEsol's_change_eV": {"initial_state": 0.0, "final_state": -0.25}}, {"atom": "O142", "which": "2.7 Å from the defect's centre", "place": "4.3 Å into the monoclinic ZrO₂(010) from the electrode's outer plane at interface 1", "bonds_angstrom": {"Zr130": 2.076, "Zr156": 2.126, "Zr157": 2.22}, "bond_angles_degrees": [110, 121, 128], "bader_charge": -1.37}], "near_atoms_angstrom": {"Zr130": [-1.82, 0.49, 0.27], "Zr136": [1.96, -0.27, 0.28], "Ti105": [-0.06, 0.01, -2.06], "O142": [-1.35, 0.43, 2.29], "O150": [1.57, -0.09, 2.29], "N101": [1.95, -0.42, -1.93], "O128": [2.31, 1.7, 0.02], "N106": [-2.13, 0.44, -1.92], "O126": [-2.48, -1.57, 0.07], "O125": [1.69, -2.41, 0.22], "N102": [-0.41, -2.12, -2.02], "N98": [0.23, 2.14, -2.04], "O127": [-1.91, 2.61, 0.22], "Ti104": [2.29, 1.72, -2.03], "Zr156": [0.3, 1.32, 3.29], "Ti118": [-2.39, -1.75, -2.03], "Ti113": [1.61, -2.6, -1.98]}, "PBEsol's initial-state changes of the near atoms' lines, with no hole, eV": {"Zr130 3d": 0.08, "Zr136 3d": 0.0, "Ti105 2p": -0.43, "O142 1s": 0.2, "O150 1s": 0.14, "N101 1s": 0.02, "O128 1s": 0.08, "N106 1s": 0.0, "O126 1s": 0.09, "O125 1s": 0.1, "N102 1s": 0.05, "N98 1s": 0.06, "O127 1s": 0.05, "Ti104 2p": 0.02, "Zr156 3d": -0.08, "Ti118 2p": 0.01, "Ti113 2p": -0.02}}], "agreement_of_the_functionals_on_the_changes": {"margin": 0.1, "all methods": {"on_each_atom's_sign": {"agree": 2, "disagree": 0}, "on_each_pair's_order": {"agree": 0, "disagree": 0, "too_close_to_tell": 1}}, "LAK against r²SCAN": {"on_each_atom's_sign": {"agree": 2, "disagree": 0}, "on_each_pair's_order": {"agree": 0, "disagree": 0, "too_close_to_tell": 1}, "mean_difference": 0.0, "mean_absolute_difference_as_percent_of_the_mean_size": 6.3, "mean_absolute_difference_in_changes_between_atoms_as_percent_of_their_mean_size": null}, "PBEsol against r²SCAN": {"on_each_atom's_sign": {"agree": 2, "disagree": 0}, "on_each_pair's_order": {"agree": 0, "disagree": 0, "too_close_to_tell": 1}, "mean_difference": 0.01, "mean_absolute_difference_as_percent_of_the_mean_size": 12.7, "mean_absolute_difference_in_changes_between_atoms_as_percent_of_their_mean_size": null}}, "median minutes for one hole on 32 CPUs, with each functional starting from the last one's orbitals": {"PBEsol": 13.9, "r²SCAN": 9.2, "LAK": 9.7}, "run_times": ["single points of the ground state in VASP, in PBEsol, then r²SCAN, then LAK, 2 runs (287 to 288 atoms): 2,740 to 5,636 s each on 32 vCPUs (AMD EPYC, Intel Xeon).", "single points with a core hole in VASP, in PBEsol, then r²SCAN, then LAK, 13 runs (287 to 288 atoms): 1,224 to 3,528 s each on 32 vCPUs (AMD EPYC, Intel Xeon)."]}